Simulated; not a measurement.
{"series": "The resistivity of Ta in place of an atom in conductors for wiring", "what_changes": "the conductor, and the site in a compound", "about": "These values are gathered from the members' own records, and the series may have further members that aren't given here. A pair of members is compared in the methods that have both. The methods disagree on it if two put it in opposite orders, each by more than any stated margin, and it's otherwise too close to tell if one is within that margin. Signs are counted likewise. A percentage is null where the mean size is within the margin. Agreement between methods doesn't show that they're right.", "quantities": [{"quantity": "the added resistivity in the dilute limit, in µΩ·cm per at.%, as a mean over directions", "methods_and_checks": ["The cold residual resistivity of a lone relaxed defect, by plane-wave PAW DFT, with no spin–orbit coupling. This method passed its lab check on elemental metals. The main method differed from the measured residual resistivities of 67 solutes and vacancies, in 12 elemental metals, by 30% on average, where our limit for passing is 35%. The 6 vacancies were off by a factor of 1.6 on average (5 too high), and the 12 solutes in cobalt by a factor of 1.6 on average (11 too low). The worst was a magnetic solute, too low by a factor of 4.9 in r²SCAN, but within a quarter in three other functionals. The main method differed from 6 less certain values, among them Ru's only two, by a factor of 2.3 on average. We found no measurement for Rh, Ir or a compound."], "members": [{"member": "Cu: Ta on the Cu site", "note": "Its r²SCAN energy of formation is about 0.3 eV lower than in the small cell, and so may not have converged.", "r²SCAN": 15.1, "PBEsol": 15.2, "RPBE": 15.2, "LAK": 14.9}, {"member": "Al3Sc: Ta on the Al site", "r²SCAN": 25.4, "PBEsol": 25.9, "RPBE": 25.0, "LAK": 25.1}, {"member": "Al3Sc: Ta on the Sc site", "r²SCAN": 5.72, "PBEsol": 5.54, "RPBE": 5.76, "LAK": 5.6}, {"member": "CoSi2: Ta off the middle of the Co site", "note": "In r²SCAN it's only metastable, since the same atoms are 0.46 eV lower as a pair: Ta in a hole 2.6 Å from a vacancy on the Co site.", "r²SCAN": 18.7, "PBEsol": 18.3, "RPBE": 18.4, "LAK": 19.0}, {"member": "CoSi2: Ta on the Si site", "r²SCAN": 11.0, "PBEsol": 11.3, "RPBE": 10.7, "LAK": 10.4}, {"member": "CuAl2: Ta on the Al site", "r²SCAN": 14.1, "PBEsol": 13.4, "RPBE": 12.6, "LAK": 13.9}, {"member": "CuAl2: Ta on the Cu site", "note": "In r²SCAN it lies 0.9 eV above two separate defects, Ta on the Al site and Al on the Cu site, so it's probably only metastable against parting into those.", "r²SCAN": 19.2, "PBEsol": 18.2, "RPBE": 17.4, "LAK": 19.0}, {"member": "Ir: Ta on the Ir site", "note": "Spin–orbit coupling, which these values lack, raises the small cell's by 24%.", "r²SCAN": 2.65, "PBEsol": 2.53, "RPBE": 2.61, "LAK": 2.84}, {"member": "Mo: Ta on the Mo site", "note": "Spin–orbit coupling, which these values lack, raises the small cell's by 25%.", "r²SCAN": 0.306, "PBEsol": 0.284, "RPBE": 0.307, "LAK": 0.373}, {"member": "NiAl: Ta on the Al site", "r²SCAN": 8.95, "PBEsol": 9.33, "RPBE": 9.04, "LAK": 8.24}, {"member": "NiAl: Ta on the Ni site", "r²SCAN": 21.1, "PBEsol": 20.9, "RPBE": 21.0, "LAK": 21.3}, {"member": "Rh: Ta on the Rh site", "r²SCAN": 2.48, "PBEsol": 2.4, "RPBE": 2.47, "LAK": 2.67}, {"member": "Ru: Ta on the Ru site", "r²SCAN": 2.89, "PBEsol": 2.8, "RPBE": 2.9, "LAK": 3.12}, {"member": "RuAl: Ta on the Al site", "r²SCAN": 3.86, "PBEsol": 3.85, "RPBE": 3.83, "LAK": 3.83}, {"member": "RuAl: Ta on the Ru site", "note": "The small cell's value is 21% lower, so the large one's may not have converged. In r²SCAN it lies 1.1 eV above two separate defects, Ta on the Al site and Al on the Ru site, so it's probably only metastable against parting into those.", "r²SCAN": 7.34, "PBEsol": 7.73, "RPBE": 7.72, "LAK": 7.26}, {"member": "TiSi2: Ta on the Si site", "note": "In r²SCAN it lies 0.6 eV above two separate defects, Ta on the Ti site and Ti on the Si site, so it's probably only metastable against parting into those.", "r²SCAN": 28.8, "PBEsol": 29.8, "RPBE": 29.2, "LAK": 27.4}, {"member": "TiSi2: Ta on the Ti site", "r²SCAN": 1.34, "PBEsol": 1.3, "RPBE": 1.33, "LAK": 1.26}, {"member": "Al: Ta on the Al site", "r²SCAN": 7.5, "PBEsol": 6.85, "RPBE": 6.72, "LAK": 7.85}, {"member": "Co: Ta on the Co site"}, {"member": "Nb: Ta on the Nb site", "note": "Spin–orbit coupling, which these values lack, raises the small cell's by 27%.", "r²SCAN": 0.165, "PBEsol": 0.144, "RPBE": 0.162, "LAK": 0.221}, {"member": "W: Ta on the W site", "note": "Spin–orbit coupling, which these values lack, raises the small cell's by 30%.", "r²SCAN": 0.444, "PBEsol": 0.373, "RPBE": 0.415, "LAK": 0.634}, {"member": "Ag: Ta on the Ag site", "note": "In r²SCAN and RPBE the large cell's run didn't converge, or left the magnetic state that it began in.", "r²SCAN": 16.7, "PBEsol": 17.3, "RPBE": 16.9}, {"member": "Au: Ta on the Au site", "r²SCAN": 15.0, "PBEsol": 15.4, "RPBE": 15.3, "LAK": 14.5}, {"member": "Ni: Ta on the Ni site"}, {"member": "Pd: Ta on the Pd site"}, {"member": "Pt: Ta on the Pt site"}, {"member": "V: Ta on the V site"}]}]}